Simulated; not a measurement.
{"formula": "Na3LiWO5", "space_group": "P-1", "property": "band gap", "method": {"name": "HSE06, without phonons or spin–orbit coupling, but for the values that name the coupling", "program": "dft"}, "notes": ["The change that spin–orbit coupling makes to the gap is from HSE06 made self-consistent with it.", "Coordinates of k are in the reciprocal axes of the conventional cell."], "values": {"band_gap_eV": 5.05, "gap_type": "direct", "valence_top_at": "zone-boundary point k = (0.5, 0, 0)", "conduction_bottom_at": "zone-boundary point k = (0.5, 0, 0)", "least_direct_gap_eV": 5.05, "band_gap_with_spin_orbit_eV": 4.97, "least_direct_gap_with_spin_orbit_eV": 4.97}, "structure": {"cell": {"a": 5.612, "b": 5.996, "c": 7.48, "alpha": 76.5, "beta": 71.82, "gamma": 73.55}, "sites": [["Na", "2i", 0.019, 0.2466, 0.4896], ["Na", "2i", 0.174, 0.0541, 0.1143], ["Na", "2i", 0.2009, 0.5477, 0.0995], ["Li", "2i", 0.3901, 0.8574, 0.6556], ["W", "2i", 0.4007, 0.3392, 0.7077], ["O", "2i", 0.1472, 0.1676, 0.772], ["O", "2i", 0.1518, 0.6201, 0.7749], ["O", "2i", 0.3455, 0.9202, 0.3931], ["O", "2i", 0.3492, 0.4496, 0.4236], ["O", "2i", 0.4879, 0.2686, 0.9325]], "relaxed_in": "r²SCAN", "starting_structure": "a calculated one from the Materials Project"}, "ground_state": {"method": "r²SCAN", "program": "dft", "energy_above_hull_meV_per_atom": 0, "band_gap_eV": 3.95, "band_gap_with_spin_orbit_eV": 3.85, "magnetic_order": "none"}, "notes_on_the_results": {"notes": ["The conduction bands are as low at a point near k = (0.32, 0, 0.17), to within 0.01 eV."], "on_the_method": {"known_error": "In our tests on 35 oxides of early transition metals to which it gave over 4 eV, HSE06's gap was always wider than the measured one, mostly an edge of absorption, by 1.0 eV on average."}}, "run_times": {"this_property": ["HSE06 single point with band energies, 2 runs (20 atoms): 16 s (18 k-points, bands at 2 k-points) and 43 s (24 k-points, bands at 5 k-points) on 16 vCPUs (AMD EPYC).", "HSE06+SOC single point with band energies (20 atoms, 18 k-points, bands at 2 k-points): 2.0 min on 16 vCPUs (AMD EPYC).", "Together these used 48 vCPU-minutes."]}}